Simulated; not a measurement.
{"material": "amorphous Hf₆₇Zr₂₅Zn₈ oxide", "nominal_atomic_percent": {"Hf": 22.95, "O": 65.75, "Zn": 2.74, "Zr": 8.56}, "how_its_cells_were_made": "The learned potential PET-MAD-S 1.6 cooled 6 melts of about 100 atoms (starting temperature 4100 to 4500 K) at 90 to 99 K/ps, with its pressure corrected to DFT's, to 45% of their starting temperature, and then to 300 K in a few ps. VASP, in r²SCAN+rVV10 without spin, then relaxed each glass's atoms and volume at 0 K. Springs kept the hot anions from pairing. So fast a quench leaves more disorder than a real glass has, and the composition may really crystallise or unmix.", "cell": "Number 1 of 6. One cell's values scatter about the glass's.", "atoms_in_the_cell": {"Hf": 23, "O": 67, "Zn": 3, "Zr": 9}, "structure": {"method": "A learned potential's quench, last relaxed in r²SCAN+rVV10 by our DFT code.", "cubic_cell_side_angstrom": 10.838, "positions_angstrom": {"Hf": [[7.92, 4.73, 0.27], [7.62, 6.65, 3.21], [2.9, 3.24, 2.11], [5.43, 0.42, 1.58], [0.52, 2.88, 10.26], [10.22, 1.7, 4.54], [4.35, 8.45, 9.88], [5.98, 3.48, 3.23], [7.29, 4.57, 6.05], [4.85, 2.66, 6.71], [7.04, 8.27, 6.03], [4.46, 8.45, 3.96], [6.91, 2.27, 9.48], [1.38, 10.31, 8.53], [3.65, 1.42, 9.78], [4.8, 6.28, 1.4], [8.69, 10.81, 7.38], [1.67, 9.1, 5.6], [1.82, 6.51, 8.06], [1.9, 5.8, 0.19], [2.64, 5.6, 4.52], [9.44, 4.6, 8.23], [10.76, 4.9, 2.72]], "O": [[2.61, 10.73, 6.69], [8.56, 7.22, 4.83], [3.38, 0.09, 0.9], [5.38, 1.68, 10.75], [10.67, 1.42, 0.59], [7.47, 10.7, 1.09], [1.76, 8.47, 7.6], [1.64, 4.71, 9.28], [8.18, 0.83, 9.04], [0.59, 6.0, 4.27], [1.61, 1.43, 8.96], [4.75, 0.83, 5.54], [4.49, 2.1, 2.53], [5.58, 8.64, 8.29], [10.64, 10.52, 7.48], [6.33, 4.9, 1.72], [0.62, 6.62, 1.53], [1.82, 1.55, 2.94], [3.56, 4.76, 0.88], [0.99, 7.21, 9.88], [0.96, 9.84, 10.45], [5.5, 10.16, 3.29], [9.89, 3.26, 3.4], [10.75, 8.38, 5.17], [7.88, 9.65, 4.57], [8.88, 8.27, 2.16], [3.8, 6.61, 8.7], [3.32, 7.35, 0.42], [6.77, 10.49, 6.64], [5.39, 1.31, 8.21], [5.84, 7.01, 10.48], [8.51, 8.79, 7.39], [6.25, 7.68, 2.07], [5.02, 8.92, 5.82], [7.85, 2.73, 0.41], [3.56, 10.27, 9.08], [6.88, 1.63, 2.91], [2.95, 9.89, 4.15], [0.95, 4.13, 1.07], [10.75, 3.1, 8.2], [8.9, 5.55, 1.89], [3.52, 2.91, 8.32], [8.67, 1.21, 5.7], [3.2, 2.86, 5.69], [7.05, 6.42, 7.02], [0.92, 2.16, 5.78], [9.26, 4.68, 6.18], [6.2, 4.29, 9.84], [7.32, 4.81, 4.07], [10.52, 6.36, 7.71], [6.35, 2.81, 5.26], [3.64, 6.85, 2.98], [4.26, 4.42, 3.63], [5.45, 9.54, 0.3], [6.04, 7.19, 4.49], [9.03, 8.43, 10.36], [9.73, 4.16, 10.27], [1.76, 4.15, 3.42], [0.6, 10.76, 4.69], [0.47, 9.47, 2.14], [8.12, 5.91, 9.36], [9.51, 0.48, 3.08], [2.84, 7.49, 5.26], [7.74, 3.45, 7.89], [2.4, 2.31, 0.3], [2.06, 5.13, 6.54], [5.4, 4.55, 7.05]], "Zn": [[8.79, 1.32, 1.46], [9.12, 7.52, 8.63], [10.18, 6.49, 5.69]], "Zr": [[4.78, 10.28, 7.26], [10.77, 8.27, 0.57], [1.42, 0.27, 1.35], [2.55, 1.02, 4.82], [6.71, 0.52, 4.65], [5.86, 5.89, 8.64], [1.76, 3.21, 7.31], [7.36, 8.8, 0.68], [9.77, 9.38, 3.71]]}}, "density": {"method": "The volume that VASP's r²SCAN+rVV10 gave after the learned potential's quench.", "known_error": "It was 4% from the measured density (root mean square) in 45 oxide glasses and dense films.", "g_per_cm3": 8.08}, "thermal_conductivity": {"method": "Calculated by the harmonic theory of Allen and Feldman, in r²SCAN+rVV10 without spin, by our plane-wave PAW DFT code. That relaxed the cell's atoms again at its volume, to 0.003 eV/Å, and found its force constants by perturbation theory, at 500 eV and Γ. They were interpolated to 4×4×4 wavevectors, with the long-ranged forces of the Born charges. A mode's diffusivity sums its couplings to the others by the heat flux, and we gave that sum's delta function a Gaussian's standard deviation of 1.1 meV, which is four spacings of the lower half of the modes. The modes have Bose–Einstein statistics, and the structure is frozen at every temperature. Anharmonicity, the long free paths of sound waves, any electrons' heat and a film's interfaces are left out.", "known_error": "It usually reads low, and it failed its check on films. For about 55 bulk oxide glasses at room temperature, it gave a median 0.8 of the measured value, and 0.65 to 1.1 for eight in ten. About a quarter of those were measured as diffusivities, which we multiplied by our own heat capacities. For 19 oxide and nitride films the median was 0.8 too, but that range was 0.5 to 1.6, and it predicted the changes between one laboratory's films no better than assuming none. In–Zn and In–Ga–Zn oxides read 0.45 to 0.75, and no oxide of Hf or Zr could be checked. Other temperatures are nearly unchecked, and the cold values can be much lower still, as Si₃N₄'s was at 100 K.", "at_300_k_w_per_m_k": 0.834, "along_x_y_and_z_at_300_k_w_per_m_k": [0.79, 0.865, 0.848], "by_temperature_w_per_m_k": {"100 K": 0.414, "150 K": 0.573, "200 K": 0.691, "250 K": 0.775, "300 K": 0.834, "400 K": 0.908, "500 K": 0.949, "600 K": 0.973}}, "dielectric_response": {"method": "Perturbation theory in r²SCAN+rVV10 by our DFT code, on a shifted 2×2×2 mesh, with the ions' part from the harmonic modes at Γ. One soft mode can dominate that part in a cell.", "known_error": "These weren't themselves checked against measurements. In 356 oxide cells both constants were a median 2% above those of a method in VASP, whose static constant erred by about 25% against measured oxides. That one was 1.6 to 1.8 times too high for five of nine films with much La or Zr, and only 0.4 to 0.6 of the four highest measured constants, those of Nb₂O₅, SrTa₂O₆, LaLuO₃ and a bismuth borate.", "electronic_dielectric_constant": 4.39, "static_dielectric_constant": 20.6, "mean_born_charges_e": {"Hf": 4.96, "O": -2.49, "Zn": 2.45, "Zr": 5.06}}, "run_times": ["r²SCAN+rVV10 relaxation, perturbation theory with a field and Allen–Feldman sums in our DFT code (102 atoms): 792 s on 16 vCPUs (AMD EPYC)."]}